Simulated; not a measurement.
{"formula": "SbTe5", "space_group": "P2/m", "property": "one free layer's structure and bands, and the energy to peel it off the crystal", "method": {"name": "r²SCAN+rVV10", "program": "dft", "known_error": "In our tests its exfoliation energies lay within the wide scatter of measurements for three crystals and 35% under the one measurement for a fourth, and of gapless layers only graphene has been compared, whose work function it put 0.3 eV too low."}, "notes": ["Energies are for each Å² that the layer has in the crystal.", "The layer's values leave out spin–orbit coupling.", "The shortest contact between the crystal's layers is Te–Te.", "The layer was relaxed with about 14 Å of vacuum between its images, keeping its symmetry, and wasn't tested for distortions or unstable vibrations. Its cell is converged to about 0.3% by its stress, with any steps made between relaxations in fixed cells.", "The space group and the ground state are the bulk crystal's, as are the sizes of the errors in the later notes, though their warnings about the method hold for the layer too."], "structure": {"free_layer": {"layer_group_in_its_standard_setting": "p2/m11", "cell": {"a": 4.096, "b": 7.124, "gamma": 90.0}, "columns": ["element", "x", "y", "height_Å"], "atoms": [["Sb", 0.0, 0.0, 0.0], ["Te", 0.0, 0.6673, -1.849], ["Te", 0.5, 0.1661, -1.833], ["Te", 0.5, 0.5, 0.0], ["Te", 0.5, 0.8339, 1.833], ["Te", 0.0, 0.3327, 1.849]], "relaxed_in": "r²SCAN+rVV10"}, "bulk_crystal": {"cell": {"a": 6.067, "b": 4.423, "c": 7.123, "beta": 95.94}, "sites": [["Sb", "1a", 0, 0, 0], ["Te", "1f", 0, 0.5, 0.5], ["Te", "2m", 0.3078, 0, 0.6839], ["Te", "2n", 0.3032, 0.5, 0.1796]], "relaxed_in": "r²SCAN+rVV10", "starting_structure": "a calculated one from the Alexandria database"}}, "values": {"exfoliation_energy_meV_per_Å2": 21.3, "exfoliation_energy_meV_per_atom": 112, "exfoliation_energy_without_relaxing_the_layer_meV_per_Å2": 30.0, "layer_band_gap_eV": 0.0, "layer_states_at_fermi_level_per_eV_per_atom": 0.35, "layer_work_function_eV": 5.05, "layer_magnetic_order": "none", "layer_thickness_between_outermost_nuclei_Å": 3.7, "layer_strain_when_freed_percent": {"least": -7.4, "greatest": 0.0}, "layer_spacing_in_the_crystal_Å": 6.03, "shortest_contact_between_layers_Å": 3.31}, "ground_state": {"method": "r²SCAN+rVV10", "program": "dft", "energy_above_hull_meV_per_atom": 67, "magnetic_order": "none"}, "run_times": {"this_property": ["r²SCAN+rVV10 single point, 8 runs (6 atoms): from 16 s (104 k-points, cell with vacuum) to 72 s (1,144 k-points) on 4 vCPUs, summing to 5.1 min.", "r²SCAN+rVV10 single point (6 atoms, 1,144 k-points): 3 s on one H100 GPU.", "r²SCAN+rVV10 single point, 4 runs (6 atoms, 1,144 k-points): 8 to 18 s each on 16 vCPUs, summing to 59 s.", "r²SCAN+rVV10 relaxation in a fixed cell, 4 runs (6 atoms, 104 k-points, cell with vacuum): from 18 s (4 steps) to 31 s (5 steps) on 4 vCPUs, summing to 95 s.", "r²SCAN+rVV10 relaxation in a fixed cell, 4 runs (6 atoms, 104 k-points, cell with vacuum, 4 steps): 7 to 8 s each on 16 vCPUs, summing to 31 s.", "r²SCAN+rVV10 single point with band energies (6 atoms, 112 k-points, bands at 118 k-points, cell with vacuum): 21 s on 16 vCPUs (AMD EPYC).", "Together these used 56 vCPU-minutes and 3 s of an H100."]}}